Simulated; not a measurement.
{"formula": "CdSO4", "space_group": "Pmn2_1", "property": "infrared spectrum", "method": {"name": "r²SCAN, from the harmonic vibrations at Γ and the Born charges", "program": "dft", "known_error": "In our tests of r²SCAN on 200 measured infrared and Raman lines of 41 crystals, half of the frequencies were within 1.6% and nine in ten within 7%, soft ones worst, but no intensity was compared with a measurement."}, "notes": ["By symmetry, the optical modes are 7A2, seen in Raman spectra alone; and 10A1 + 6B1 + 10B2, seen in both Raman and infrared spectra.", "Only a few kinds of bond are examined in naming a mode's motion, so it may also stretch others.", "The lines are at their harmonic, transverse frequencies. Stability away from Γ wasn't calculated. Intensities are areas, averaged over directions and for a mole of the formula as it's written. A relative one has the largest as 100, and is null where symmetry forbids the line. Brackets give the direction of the field that is absorbed. Only the main shares of the kinetic energy are given.", "The remaining notes are on the crystal's structure and ground state.", "The gap in r²SCAN is typically 20 to 30% too narrow, by our tests."], "structure": {"cell": {"a": 6.578, "b": 4.712, "c": 4.741}, "sites": [["Cd", "2a", 0, 0.1389, 0], ["S", "2a", 0, 0.666, 0.478], ["O", "2a", 0, 0.3593, 0.4181], ["O", "2a", 0, 0.7005, 0.7879], ["O", "4b", 0.1796, 0.8066, 0.3478]], "relaxed_in": "r²SCAN", "starting_structure": "a measured one from the Crystallography Open Database"}, "values": {"infrared_active_lines": 26, "strongest_line_cm-1": 1039, "its_intensity_km_per_mol": 1073, "total_intensity_km_per_mol": 3660, "highest_polar_longitudinal_frequency_cm-1": 1230, "lines": [{"frequency_cm-1": 64, "symmetry": "A1 (∥ c)", "relative_intensity": 0, "raman_active": true, "kinetic_energy": "Cd 87%"}, {"frequency_cm-1": 66, "symmetry": "A2", "relative_intensity": null, "raman_active": true, "kinetic_energy": "Cd 73%, O 21%"}, {"frequency_cm-1": 83, "symmetry": "B2 (∥ b)", "relative_intensity": 0, "raman_active": true, "kinetic_energy": "Cd 86%"}, {"frequency_cm-1": 121, "symmetry": "B2 (∥ b)", "relative_intensity": 11, "raman_active": true, "kinetic_energy": "O 48%, Cd 39%"}, {"frequency_cm-1": 127, "symmetry": "A1 (∥ c)", "relative_intensity": 6, "raman_active": true, "kinetic_energy": "O 48%, Cd 27%, S 25%", "motion": "shifts SO₄ groups"}, {"frequency_cm-1": 131, "symmetry": "B1 (∥ a)", "relative_intensity": 7, "raman_active": true, "kinetic_energy": "O 60%, Cd 31%"}, {"frequency_cm-1": 141, "symmetry": "A1 (∥ c)", "relative_intensity": 2, "raman_active": true, "kinetic_energy": "O 75%"}, {"frequency_cm-1": 144, "symmetry": "A2", "relative_intensity": null, "raman_active": true, "kinetic_energy": "O 98%", "motion": "turns SO₄ groups"}, {"frequency_cm-1": 154, "symmetry": "B2 (∥ b)", "relative_intensity": 0, "raman_active": true, "kinetic_energy": "O 77%, S 21%", "motion": "shifts SO₄ groups"}, {"frequency_cm-1": 166, "symmetry": "A2", "relative_intensity": null, "raman_active": true, "kinetic_energy": "O 82%, S 18%"}, {"frequency_cm-1": 179, "symmetry": "B1 (∥ a)", "relative_intensity": 0, "raman_active": true, "kinetic_energy": "O 100%", "motion": "turns SO₄ groups"}, {"frequency_cm-1": 262, "symmetry": "A2", "relative_intensity": null, "raman_active": true, "kinetic_energy": "O 64%, Cd 26%", "motion": "stretches Cd–O"}, {"frequency_cm-1": 271, "symmetry": "A1 (∥ c)", "relative_intensity": 4, "raman_active": true, "kinetic_energy": "O 73%, Cd 17%", "motion": "stretches Cd–O"}, {"frequency_cm-1": 271, "symmetry": "B2 (∥ b)", "relative_intensity": 4, "raman_active": true, "kinetic_energy": "O 72%, Cd 18%", "motion": "stretches Cd–O"}, {"frequency_cm-1": 281, "symmetry": "B1 (∥ a)", "relative_intensity": 6, "raman_active": true, "kinetic_energy": "O 79%", "motion": "turns SO₄ groups"}, {"frequency_cm-1": 411, "symmetry": "A2", "relative_intensity": null, "raman_active": true, "kinetic_energy": "O 99%", "motion": "bends SO₄ groups"}, {"frequency_cm-1": 417, "symmetry": "B1 (∥ a)", "relative_intensity": 0, "raman_active": true, "kinetic_energy": "O 99%", "motion": "bends SO₄ groups"}, {"frequency_cm-1": 491, "symmetry": "A1 (∥ c)", "relative_intensity": 0, "raman_active": true, "kinetic_energy": "O 99%", "motion": "bends SO₄ groups"}, {"frequency_cm-1": 498, "symmetry": "B2 (∥ b)", "relative_intensity": 0, "raman_active": true, "kinetic_energy": "O 99%", "motion": "bends SO₄ groups"}, {"frequency_cm-1": 574, "symmetry": "B1 (∥ a)", "relative_intensity": 7, "raman_active": true, "kinetic_energy": "O 74%, S 26%", "motion": "bends SO₄ groups"}, {"frequency_cm-1": 584, "symmetry": "A1 (∥ c)", "relative_intensity": 5, "raman_active": true, "kinetic_energy": "O 75%, S 25%", "motion": "bends SO₄ groups"}, {"frequency_cm-1": 587, "symmetry": "B2 (∥ b)", "relative_intensity": 5, "raman_active": true, "kinetic_energy": "O 75%, S 24%", "motion": "bends SO₄ groups"}, {"frequency_cm-1": 589, "symmetry": "A2", "relative_intensity": null, "raman_active": true, "kinetic_energy": "O 79%, S 21%", "motion": "bends SO₄ groups"}, {"frequency_cm-1": 664, "symmetry": "A1 (∥ c)", "relative_intensity": 9, "raman_active": true, "kinetic_energy": "O 75%, S 25%", "motion": "bends SO₄ groups"}, {"frequency_cm-1": 668, "symmetry": "B2 (∥ b)", "relative_intensity": 6, "raman_active": true, "kinetic_energy": "O 75%, S 25%", "motion": "bends SO₄ groups"}, {"frequency_cm-1": 994, "symmetry": "B2 (∥ b)", "relative_intensity": 1, "raman_active": true, "kinetic_energy": "O 99%", "motion": "stretches S–O symmetrically"}, {"frequency_cm-1": 999, "symmetry": "A1 (∥ c)", "relative_intensity": 0, "raman_active": true, "kinetic_energy": "O 99%", "motion": "stretches S–O symmetrically"}, {"frequency_cm-1": 1039, "symmetry": "B1 (∥ a)", "relative_intensity": 100, "raman_active": true, "kinetic_energy": "O 58%, S 42%", "motion": "stretches S–O antisymmetrically"}, {"frequency_cm-1": 1081, "symmetry": "A1 (∥ c)", "relative_intensity": 57, "raman_active": true, "kinetic_energy": "O 59%, S 41%", "motion": "stretches S–O antisymmetrically"}, {"frequency_cm-1": 1095, "symmetry": "A2", "relative_intensity": null, "raman_active": true, "kinetic_energy": "O 56%, S 44%", "motion": "stretches S–O antisymmetrically"}, {"frequency_cm-1": 1108, "symmetry": "A1 (∥ c)", "relative_intensity": 25, "raman_active": true, "kinetic_energy": "O 58%, S 42%", "motion": "stretches S–O antisymmetrically"}, {"frequency_cm-1": 1121, "symmetry": "B2 (∥ b)", "relative_intensity": 20, "raman_active": true, "kinetic_energy": "O 56%, S 44%", "motion": "stretches S–O antisymmetrically"}, {"frequency_cm-1": 1139, "symmetry": "B2 (∥ b)", "relative_intensity": 64, "raman_active": true, "kinetic_energy": "O 58%, S 42%", "motion": "stretches S–O antisymmetrically"}]}, "ground_state": {"method": "r²SCAN", "program": "dft", "energy_above_hull_meV_per_atom": 0, "magnetic_order": "none"}, "notes_on_the_results": {"notes": ["The Born charges, as means over directions and each element's atoms, are 2.60 for Cd, 3.74 for S and −1.59 for O. A line's dipole needn't follow from the mean Born charges, since their principal values run from −2.60 to −0.90 for O."]}, "run_times": {"this_property": ["r²SCAN DFPT Γ-point phonons, permittivity and Born charges with their ground state (12 atoms, 72 k-points, further k-points of its own for the field's response): 1.8 min on 4 vCPUs (Intel Xeon Platinum 8375C)."]}}